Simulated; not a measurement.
{"formula": "LiLaSe2", "space_group": "R-3m", "property": "Bader charges", "method": {"name": "r²SCAN+rVV10, with Bader's analysis of the density", "program": "our DFT code", "known_error": "In our tests on over 100 crystals, our DFT code's and VASP's mean charges of an element differed by 0.01 e in the median, and by about 0.3 e at most, in perchlorates, where our DFT code's match a calculation with all the electrons."}, "notes": ["A Bader charge is not an oxidation state: in a salt it's usually smaller, and in an alloy it also counts how the atoms share the space.", "Our own script averages the atoms' charges, and gives any maximum of the density on a bond between two like atoms of a non-metal or metalloid to those atoms.", "The remaining notes are on the crystal's structure and ground state.", "The gap in r²SCAN+rVV10 is typically 20 to 30% too narrow, by our tests."], "caution": "The crystal's structure or ground state is in some doubt; see the notes after the results.", "values": {"mean_charges_e": {"Li": 0.91, "La": 1.83, "Se": -1.37}, "mean_basin_volumes_Å3": {"Li": 4.3, "La": 21.7, "Se": 38.4}}, "structure": {"cell": {"a": 4.285, "c": 19.367}, "sites": [["Li", "3a", 0, 0, 0], ["La", "3b", 0, 0, 0.5], ["Se", "6c", 0, 0, 0.2539]], "relaxed_in": "r²SCAN+rVV10", "starting_structure": "a calculated one, made by putting other elements into a structure from the Materials Project or the Crystallography Open Database and relaxing it with the learned potential PET-OMat"}, "ground_state": {"method": "r²SCAN+rVV10", "program": "our DFT code", "energy_above_hull_meV_per_atom": 42, "magnetic_order": "none"}, "notes_on_the_results": {"notes": ["The remaining notes are on the crystal's structure and ground state.", "Learned potentials relaxed some other structures of this formula and put them higher, and DFT didn't calculate them, so one may still be lower."]}, "run_times": {"this_property": ["Our DFT code, r²SCAN+rVV10 single point with Bader charges (4 atoms, 392 k-points): 10 s on 4 vCPUs (Intel Xeon)."]}}